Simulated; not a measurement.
{"material": "amorphous SiO₂/largely crystalline HfO₂ with an oxide layer of 75% Tb and 25% Y", "family": "dipole layers between amorphous silica and largely crystalline hafnia", "design": {"dopant": "Tb", "codopant": "Y", "share": 25}, "added_cations_1e14_per_cm2": {"Tb": 5.44, "Y": 1.81}, "method": "Learned potentials made this structure. NEP89 quenched the two films, and PET-MAD relaxed them, and then, with every mass set to 25 u, melted the middle of the stack at 5000 K, held it at 3200 K for 4.5 ps, cooled it to 1400 K in 9 ps and then to 100 K, and relaxed it. r²SCAN in our DFT code at 500 eV (PAW, Γ point, dipole correction) then relaxed it for up to 12 steps, towards 0.12 eV/Å. Atoms tagged 0 stayed where the potentials put them, and those tagged 2 moved as one body. The undoped stacks' and crystalline oxides' values were calculated beforehand in our DFT code, with the same PAW files. A threshold shift is the vacuum step of a blank, which is the same stack with a layer of HfO₂, less this stack's. The learned potential is poor for open 4f shells, so it melted Y in place of Tb, and only the DFT relaxation tells the two apart. There Tb is trivalent, with its 4f electrons held in the core, so their levels are left out of the gap.", "check_against_measurements": "This method missed its check: for six elements, differences between mean shifts were 0.32 V off, where 0.25 was allowed and predicting no change gives 0.44. That supports a large change's direction, and not its size. The other quantities are unchecked. No measured shift was compared for Tb. Measured with Y alone, in other stacks: −0.14 V for 0.1 nm of its oxide, and −0.22 V for 0.7 nm (Zheng et al., IEEE Transactions on Electron Devices, 2022).", "limits": "There is no silicon channel, gate metal or fixed charge, and the layer was put at the interface by hand. The potentials have no explicit long-range electrostatics. PET-MAD's energies favour large dipoles more than r²SCAN's do, so it probably exaggerates differences between layers. The slab's free faces can set its gap. The melt's height is fixed by an assumed volume for each oxide, which the added thickness mostly repeats.", "note": "This is one small glass. Its step scatters from glass to glass by 0.6 to 1.2 V, depending on the layer, so only the mean of many is a prediction. A state's shares are as our DFT code divides it among the atoms, and another division would give other shares.", "caution": "Some of these results are doubtful; see the notes after them.", "zero_of_the_shifts": "The blank only adds HfO₂ to HfO₂, which should shift nothing, yet its vacuum step lies 0.26 ± 0.05 V from that of the stack with no layer, for an unknown cause. So the zero of these shifts is unsure by about that much, and those from the blank were mostly more negative than the measured ones.", "threshold_shift_of_all_cells_V": {"mean": -0.45, "standard_error": 0.07, "cells": 126, "mean_from_the_stack_with_no_layer": -0.193}, "r2SCAN": {"vacuum_step_hafnia_less_silica_eV": -1.209, "slab_gap_eV": 4.043, "highest_filled_state_shares": {"O": 0.95, "Si": 0.0, "Hf": 0.05, "Tb": 0.0, "Y": 0.0}, "lowest_empty_state_shares": {"O": 0.42, "Si": 0.0, "Hf": 0.53, "Tb": 0.02, "Y": 0.02}, "threshold_shift_V": 0.233, "largest_force_left_eV_per_angstrom": 0.05, "dopants": {"Tb": {"effective_coordination_number": 4.81, "oxygen_bond_angstrom": 2.235, "share_of_its_oxygens_on_Si": 0.44, "share_of_its_oxygens_on_Hf": 0.59}, "Y": {"effective_coordination_number": 6.17, "oxygen_bond_angstrom": 2.354, "share_of_its_oxygens_on_Si": 0.14, "share_of_its_oxygens_on_Hf": 0.86}}, "Si_O_Si_bridges": 43, "oxygens_on_one_Si": 10, "O_O_bonds": 0}, "structure_from_the_learned_potentials": {"cell_angstrom": [10.5, 10.5, 29.0], "elements": "O O O O O O Si O Si Si Si O O O O O Si Si Si O O O O O O Si Si Si O O O Si O O O O Si O O O O Si O O O O Si Si O O Si Si O O Si O O O O O Si Si Si Si O O O Si O O O Si O O Hf O O Hf O Hf O O O Hf O Hf O O O O Hf O Hf Hf Hf Hf O O O O O O Hf O O O Hf O Hf O O O O Hf O O Hf Hf O O O Hf O O Hf O Hf O O O Hf Hf O O O Hf Hf O O O O Hf O O O Tb O Tb O Tb O Tb O Tb O Y O O O O O O Tb Y", "tags": "10111001101101000101001001100010000101111001000010001111001111100101010121112212222122111221211121121122211112112222121221122112211122122111222111111111111111111111", "positions_angstrom": [[7.981, 2.591, 9.748], [5.072, 6.774, 6.364], [4.92, 6.967, 9.866], [8.91, 1.66, 12.117], [1.094, 7.955, 11.654], [7.881, 7.636, 6.027], [1.552, 8.604, 6.37], [6.905, 8.356, 10.879], [4.008, 5.629, 9.789], [4.148, 9.952, 6.202], [8.279, 9.287, 10.753], [2.898, 6.006, 10.953], [2.979, 3.093, 6.272], [3.694, 2.601, 11.996], [3.766, 5.393, 8.094], [9.77, 1.144, 8.459], [4.413, 2.364, 6.503], [4.794, 10.31, 14.085], [8.202, 1.289, 8.863], [4.799, 4.352, 10.4], [1.189, 4.68, 7.853], [5.832, 3.13, 6.195], [1.818, 0.767, 12.308], [2.469, 7.542, 7.234], [9.342, 5.638, 5.306], [1.992, 6.667, 12.154], [3.308, 1.024, 11.78], [9.357, 4.074, 5.753], [6.7, 7.83, 8.219], [0.802, 9.751, 7.233], [1.074, 6.952, 9.383], [0.252, 5.694, 8.714], [4.373, 0.968, 5.655], [9.897, 6.681, 7.714], [2.63, 5.498, 5.771], [7.348, 5.95, 9.991], [3.447, 0.871, 8.656], [6.307, 2.485, 11.676], [0.832, 9.765, 9.755], [8.372, 4.134, 11.776], [8.75, 6.454, 12.258], [7.42, 2.819, 6.475], [1.883, 1.278, 8.473], [5.355, 4.372, 13.127], [0.444, 3.66, 5.665], [4.423, 2.023, 8.091], [1.805, 4.212, 6.397], [0.62, 0.262, 8.472], [5.852, 9.087, 14.229], [3.784, 10.035, 7.795], [9.432, 7.019, 6.174], [6.34, 7.835, 6.641], [4.457, 0.152, 12.553], [9.849, 5.136, 9.943], [6.469, 7.279, 9.706], [1.126, 5.51, 12.807], [8.34, 2.939, 5.067], [7.462, 1.465, 7.408], [2.759, 7.432, 13.427], [3.646, 0.63, 10.226], [5.024, 3.508, 11.808], [8.588, 5.532, 10.923], [2.254, 8.485, 14.568], [3.541, 6.37, 6.819], [8.438, 3.956, 7.151], [7.843, 10.471, 9.74], [2.795, 9.296, 5.497], [7.891, 2.599, 11.375], [5.598, 9.187, 6.077], [9.359, 8.259, 10.092], [0.24, 7.899, 5.63], [0.495, 8.238, 10.18], [7.81, 3.037, 21.915], [4.01, 8.127, 20.351], [1.022, 10.076, 19.875], [4.211, 6.534, 18.283], [7.809, 10.038, 21.916], [3.971, 1.283, 22.412], [6.344, 4.092, 19.518], [1.306, 6.532, 23.507], [7.854, 1.285, 23.872], [10.338, 6.534, 22.113], [10.337, 3.034, 22.116], [4.543, 3.084, 19.436], [2.601, 4.783, 23.883], [1.306, 3.032, 23.508], [9.264, 8.498, 20.219], [0.929, 1.543, 19.853], [8.924, 1.172, 20.351], [7.853, 4.785, 23.87], [6.561, 3.032, 23.502], [8.136, 9.878, 17.616], [9.223, 4.783, 22.4], [7.941, 2.93, 19.774], [2.737, 6.561, 19.744], [7.949, 10.002, 19.637], [0.16, 1.283, 23.928], [2.651, 3.316, 18.763], [6.609, 1.13, 19.182], [5.414, 1.282, 23.933], [3.72, 4.522, 15.694], [0.499, 9.924, 17.896], [1.307, 10.032, 23.508], [0.159, 4.784, 23.93], [2.56, 6.536, 21.926], [4.022, 4.962, 20.338], [8.237, 6.319, 16.538], [9.329, 4.53, 20.194], [0.564, 3.352, 19.117], [10.336, 10.032, 22.117], [0.759, 3.422, 17.07], [9.543, 0.635, 15.582], [5.084, 10.033, 22.12], [6.56, 6.532, 23.501], [2.601, 1.286, 23.885], [5.413, 8.282, 23.933], [4.732, 9.965, 19.575], [9.224, 1.283, 22.4], [9.184, 2.802, 18.224], [2.558, 3.037, 21.925], [7.811, 6.537, 21.915], [9.949, 6.729, 19.323], [1.186, 7.894, 19.766], [2.601, 8.285, 23.882], [3.973, 8.282, 22.411], [7.897, 6.343, 18.554], [9.738, 9.318, 16.453], [5.413, 4.782, 23.933], [7.853, 8.284, 23.87], [7.474, 2.627, 15.988], [2.768, 3.11, 16.758], [9.49, 2.677, 16.1], [0.159, 8.282, 23.93], [5.084, 3.033, 22.12], [4.241, 1.32, 20.326], [6.56, 10.032, 23.502], [9.224, 8.283, 22.4], [6.396, 5.817, 15.841], [6.407, 8.76, 19.775], [9.951, 7.332, 17.433], [5.085, 6.532, 22.119], [3.971, 4.782, 22.412], [2.558, 10.039, 21.926], [1.076, 5.41, 19.28], [4.794, 2.654, 17.454], [2.661, 10.02, 16.936], [4.834, 9.951, 17.587], [4.314, 6.526, 16.171], [5.278, 1.116, 14.941], [6.403, 0.857, 16.883], [2.778, 10.044, 19.098], [7.525, 8.075, 13.36], [2.421, 1.396, 16.064], [9.876, 4.716, 13.513], [8.5, 7.938, 15.329], [5.698, 3.608, 15.099], [10.353, 2.782, 14.277], [3.346, 9.724, 14.664], [9.176, 4.839, 15.632], [0.774, 9.166, 14.738], [2.567, 7.835, 16.04], [8.69, 9.554, 12.292], [10.435, 0.728, 13.353], [6.04, 6.464, 19.793]]}, "structure_after_r2SCAN": {"cell_angstrom": [10.5, 10.5, 29.0], "elements": "O O O O O O Si O Si Si Si O O O O O Si Si Si O O O O O O Si Si Si O O O Si O O O O Si O O O O Si O O O O Si Si O O Si Si O O Si O O O O O Si Si Si Si O O O Si O O O Si O O Hf O O Hf O Hf O O O Hf O Hf O O O O Hf O Hf Hf Hf Hf O O O O O O Hf O O O Hf O Hf O O O O Hf O O Hf Hf O O O Hf O O Hf O Hf O O O Hf Hf O O O Hf Hf O O O O Hf O O O Tb O Tb O Tb O Tb O Tb O Y O O O O O O Tb Y", "tags": "10111001101101000101001001100010000101111001000010001111001111100101010121112212222122111221211121121122211112112222121221122112211122122111222111111111111111111111", "positions_angstrom": [[7.946, 2.592, 9.722], [5.072, 6.774, 6.364], [4.936, 6.891, 9.89], [8.922, 1.642, 12.055], [1.092, 7.891, 11.626], [7.881, 7.636, 6.027], [1.552, 8.604, 6.37], [6.914, 8.311, 10.843], [4.022, 5.556, 9.763], [4.148, 9.952, 6.202], [8.272, 9.26, 10.706], [2.854, 5.9, 10.85], [2.979, 3.093, 6.272], [3.71, 2.514, 12.016], [3.766, 5.393, 8.094], [9.77, 1.144, 8.459], [4.413, 2.364, 6.503], [4.833, 10.211, 13.97], [8.202, 1.289, 8.863], [4.791, 4.26, 10.359], [1.189, 4.68, 7.853], [5.832, 3.13, 6.195], [1.876, 0.626, 12.254], [2.469, 7.542, 7.234], [9.342, 5.638, 5.306], [1.992, 6.57, 12.064], [3.354, 0.938, 11.752], [9.357, 4.074, 5.753], [6.7, 7.83, 8.219], [0.802, 9.751, 7.233], [1.071, 6.954, 9.355], [0.252, 5.694, 8.714], [4.373, 0.968, 5.655], [9.897, 6.681, 7.714], [2.63, 5.498, 5.771], [7.366, 5.905, 9.915], [3.447, 0.871, 8.656], [6.287, 2.388, 11.661], [0.832, 9.763, 9.758], [8.297, 4.094, 11.723], [8.809, 6.388, 12.173], [7.42, 2.819, 6.475], [1.883, 1.278, 8.473], [5.379, 4.334, 13.06], [0.444, 3.66, 5.665], [4.423, 2.023, 8.091], [1.805, 4.212, 6.397], [0.62, 0.262, 8.472], [5.978, 9.09, 14.223], [3.784, 10.035, 7.795], [9.432, 7.019, 6.174], [6.34, 7.835, 6.641], [4.526, 0.021, 12.432], [9.865, 5.077, 9.918], [6.472, 7.231, 9.684], [1.147, 5.431, 12.765], [8.34, 2.939, 5.067], [7.462, 1.465, 7.408], [2.874, 7.305, 13.261], [3.684, 0.604, 10.196], [5.02, 3.442, 11.781], [8.584, 5.472, 10.866], [2.313, 8.334, 14.396], [3.541, 6.37, 6.819], [8.438, 3.956, 7.151], [7.83, 10.46, 9.719], [2.795, 9.296, 5.497], [7.857, 2.55, 11.344], [5.598, 9.187, 6.077], [9.362, 8.258, 10.032], [0.24, 7.899, 5.63], [0.494, 8.228, 10.164], [7.89, 2.631, 21.668], [4.11, 7.706, 20.112], [1.042, 9.699, 19.69], [4.232, 6.171, 18.022], [7.889, 9.632, 21.668], [4.051, 0.878, 22.165], [6.424, 3.709, 19.278], [1.386, 6.127, 23.26], [7.934, 0.88, 23.625], [10.418, 6.129, 21.866], [10.417, 2.628, 21.868], [4.607, 2.72, 19.18], [2.681, 4.377, 23.636], [1.386, 2.627, 23.261], [9.354, 8.139, 19.974], [1.032, 1.164, 19.659], [9.03, 0.748, 20.117], [7.933, 4.379, 23.623], [6.64, 2.626, 23.255], [8.181, 9.469, 17.375], [9.303, 4.378, 22.152], [7.992, 2.505, 19.532], [2.793, 6.18, 19.507], [8.016, 9.615, 19.382], [0.24, 0.877, 23.681], [2.701, 2.938, 18.559], [6.754, 0.799, 18.892], [5.494, 0.876, 23.686], [3.722, 4.267, 15.49], [0.539, 9.602, 17.712], [1.386, 9.626, 23.261], [0.239, 4.378, 23.682], [2.64, 6.131, 21.679], [4.109, 4.587, 20.088], [8.28, 6.055, 16.362], [9.414, 4.111, 19.963], [0.624, 2.98, 18.948], [10.416, 9.627, 21.869], [0.792, 3.211, 16.905], [9.522, 0.369, 15.425], [5.164, 9.627, 21.873], [6.64, 6.126, 23.254], [2.681, 0.88, 23.637], [5.493, 7.876, 23.686], [4.774, 9.57, 19.344], [9.304, 0.878, 22.153], [9.285, 2.361, 18.031], [2.638, 2.632, 21.678], [7.891, 6.131, 21.668], [10.033, 6.363, 19.09], [1.263, 7.518, 19.547], [2.681, 7.88, 23.634], [4.053, 7.877, 22.163], [7.986, 5.988, 18.364], [9.82, 9.023, 16.246], [5.493, 4.377, 23.686], [7.932, 7.879, 23.622], [7.526, 2.375, 15.831], [2.774, 2.848, 16.545], [9.541, 2.414, 15.953], [0.239, 7.876, 23.683], [5.164, 2.627, 21.873], [4.369, 0.939, 20.07], [6.64, 9.626, 23.255], [9.304, 7.877, 22.152], [6.428, 5.616, 15.683], [6.471, 8.386, 19.509], [10.032, 7.012, 17.221], [5.165, 6.126, 21.871], [4.051, 4.377, 22.164], [2.638, 9.633, 21.678], [1.152, 5.039, 19.074], [4.84, 2.388, 17.204], [2.696, 9.789, 16.782], [4.884, 9.68, 17.371], [4.31, 6.27, 15.907], [5.247, 1.048, 14.79], [6.539, 0.49, 16.608], [2.823, 9.629, 18.942], [7.559, 7.938, 13.275], [2.35, 1.15, 15.867], [9.925, 4.46, 13.38], [8.587, 7.669, 15.148], [5.733, 3.356, 14.994], [10.478, 2.547, 14.17], [3.413, 9.554, 14.513], [9.184, 4.555, 15.472], [0.824, 8.989, 14.541], [2.574, 7.654, 15.857], [8.702, 9.505, 12.243], [10.456, 0.532, 13.237], [6.068, 6.074, 19.544]]}, "notes_on_the_results": {"known_limit": "Where our DFT code holds a lanthanide's 4f shell in the core, it uses pslibrary's PAW files with an added f projector. That projector was set by agreement with VASP, so a repeat in VASP isn't wholly independent. "}, "run_times": ["melt and quench of 2 cells with the learned potential PET-MAD, 64 runs (164 atoms): 2,499 to 4,549 s each on 4 vCPUs (AMD EPYC, Intel Xeon).", "r²SCAN relaxation in our DFT code, 127 runs (164 atoms): 147 to 1,082 s each on 16 vCPUs (AMD EPYC, Intel Xeon).", "HSE06 single point in our DFT code, 4 runs (164 atoms): 562 to 1,181 s each on 16 vCPUs (AMD EPYC, Intel Xeon)."]}